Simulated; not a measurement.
{"formula": "Ir6In5B2", "space_group": "P-62m", "property": "plasma frequency and Fermi velocity", "method": {"name": "r²SCAN", "program": "The DFT code and BoltzTraP2 26.3.1", "known_error": "In our tests on 28 metals, its plasma frequencies missed the measured ones by 13% in the median and were mostly too high, most of all in the magnets Fe and FeSn, at 1.7 and 2.6 times the measured."}, "notes": ["BoltzTraP2 interpolated the bands from 1360 irreducible k-points. The sums over the Fermi surface are at 300 K, without spin–orbit coupling. The plasma frequency is Drude's, unscreened. All electrons are taken to have one mean free path λ, which isn't calculated. Correlations that make electrons heavier are left out."], "values": {"plasma_frequency_eV": 3.47, "rms_fermi_velocity_1e5_m_per_s": 3.71, "resistivity_times_mean_free_path_1e-16_ohm_m2": 17.5, "lowest_plasma_frequency_eV": 2.8, "highest_plasma_frequency_eV": 4.53, "resistivity_times_mean_free_path_along_best_axis_1e-16_ohm_m2": 10.1, "resistivity_times_mean_free_path_along_worst_axis_1e-16_ohm_m2": 27.8}, "structure": {"cell": {"a": 6.658, "c": 5.613}, "sites": [["Ir", "6i", 0.2512, 0, 0.2432], ["In", "2c", "1/3", "2/3", 0], ["In", "3g", 0.5931, 0, 0.5], ["B", "1a", 0, 0, 0], ["B", "1b", 0, 0, 0.5]], "relaxed_in": "r²SCAN", "starting_structure": "a calculated one, made by putting other elements into a structure from the Materials Project or the Crystallography Open Database and relaxing it with the learned potential PET-OMat"}, "ground_state": {"method": "r²SCAN", "program": "dft", "energy_above_hull_meV_per_atom": 26, "magnetic_order": "none"}, "notes_on_the_results": {"notes": ["The plasma frequency is 2.80 eV in the ab plane and 4.53 along c, with a root mean square of 3.47. On their own k-mesh, these sums have 0.56 states per eV and atom at the Fermi level.", "The resistivity times λ is 27.8 × 10⁻¹⁶ Ω m² in the ab plane and 10.1 along c, with a harmonic mean of 17.5."]}, "run_times": {"this_property": ["r²SCAN single point with band energies (13 atoms, 252 k-points, bands at 40 k-points): 26 s on 4 vCPUs (AMD EPYC).", "r²SCAN single point with band energies, 9 runs (13 atoms, 252 k-points): from 11 s (bands at 98 k-points) to 45 s (bands at 680 k-points) on 16 vCPUs (AMD EPYC), summing to 4.0 min.", "BoltzTraP2, band interpolation and Boltzmann transport, 5 runs (13 atoms, 10 bands): from 4 s (40 irreducible k-points) to 25 s (1,360 irreducible k-points) on 4 vCPUs (AMD EPYC), summing to 53 s.", "Together these used 70 vCPU-minutes."]}}